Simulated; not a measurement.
{"formula": "C30H34P2S2", "space_group": "P1", "property": "orbital make-up of the electronic states", "method": {"name": "r²SCAN+rVV10, with Löwdin's projections of the states", "program": "our DFT code", "known_error": "In our tests on 61 crystals, our DFT code and VASP agreed within 0.05 eV on a centre and 1 point on a share nine times in ten, but another choice of orbitals often changes a share by 10 to 60% of itself, and typically moves a centre by 0.1 eV, or by 0.3 for an early metal's d and 0.7 for a metal's p."}, "notes": ["Our DFT code projects the states on free atoms' orbitals, made orthogonal by Löwdin's method, and our own script averages over energy, so counts and shares are approximate.", "A shell's centre is the mean energy of the middle 80% of its filled states, over all its element's atoms, and its marks are the means around their 10% and 90% points. Its count includes its share of the bonds, so a formally empty shell has one too.", "Energies are from the valence-band top, and states are counted down to −12 eV, or −17 for C 2p, P 3p and S 3p. A shell may have gaps between its marks, so its centre is a mean and needn't be a level. Weight in a distant band can pull a mark far out, and the centre too.", "The shares of the highest filled and the lowest empty state are means over any states that are degenerate with them. Those within 0.3 eV can differ, since a flatter band nearby can outweigh that state.", "The rest of the states lies in shells that aren't named, such as most elements' outer s, or in no orbital, as between the atoms.", "The remaining notes are on the crystal's structure and ground state.", "In a crystal of molecules, the gap in r²SCAN+rVV10 was typically 35 to 45% narrower than by G₀W₀ in our tests."], "structure": {"cell": {"a": 7.33, "b": 8.339, "c": 11.232, "alpha": 79.09, "beta": 83.89, "gamma": 80.97}, "sites": [["C", "1a", 0, 0, 0], ["C", "1a", 0.0012, 0.1651, 0.9697], ["C", "1a", 0.0526, 0.8473, 0.827], ["C", "1a", 0.0882, 0.4206, 0.0334], ["C", "1a", 0.0968, 0.2382, 0.0513], ["C", "1a", 0.1818, 0.1266, 0.1411], ["C", "1a", 0.2825, 0.1664, 0.2324], ["C", "1a", 0.3769, 0.2573, 0.4265], ["C", "1a", 0.3962, 0.4593, 0.5572], ["C", "1a", 0.3997, 0.2941, 0.5459], ["C", "1a", 0.4151, 0.2683, 0.2111], ["C", "1a", 0.4228, 0.5007, 0.6674], ["C", "1a", 0.4251, 0.1717, 0.6497], ["C", "1a", 0.4509, 0.3782, 0.7689], ["C", "1a", 0.4502, 0.214, 0.7601], ["C", "1a", 0.466, 0.3211, 0.3195], ["C", "1a", 0.5107, 0.3191, 0.0893], ["C", "1a", 0.6069, 0.4351, 0.3066], ["C", "1a", 0.6952, 0.7658, 0.8653], ["C", "1a", 0.7565, 0.8543, 0.9429], ["C", "1a", 0.812, 0.7184, 0.7683], ["C", "1a", 0.8379, 0.0074, 0.3055], ["C", "1a", 0.8614, 0.0513, 0.4289], ["C", "1a", 0.8988, 0.7097, 0.2694], ["C", "1a", 0.9206, 0.2713, 0.8604], ["C", "1a", 0.9353, 0.8972, 0.9242], ["C", "1a", 0.961, 0.23, 0.5583], ["C", "1a", 0.9911, 0.7589, 0.7496], ["C", "1a", 0.9832, 0.8653, 0.2707], ["C", "1a", 0.9905, 0.1786, 0.4332], ["H", "1a", 0.0299, 0.3241, 0.7981], ["H", "1a", 0.0343, 0.3325, 0.5626], ["H", "1a", 0.0826, 0.7245, 0.6734], ["H", "1a", 0.0876, 0.8337, 0.3377], ["H", "1a", 0.1457, 0.4604, 0.1064], ["H", "1a", 0.1643, 0.4683, 0.948], ["H", "1a", 0.1914, 0.8808, 0.8117], ["H", "1a", 0.3698, 0.5556, 0.479], ["H", "1a", 0.4203, 0.6293, 0.6736], ["H", "1a", 0.4284, 0.0436, 0.6422], ["H", "1a", 0.4708, 0.2527, 0.0237], ["H", "1a", 0.4734, 0.4115, 0.8542], ["H", "1a", 0.4719, 0.1174, 0.839], ["H", "1a", 0.4792, 0.452, 0.0565], ["H", "1a", 0.5444, 0.5621, 0.2743], ["H", "1a", 0.5546, 0.7364, 0.8811], ["H", "1a", 0.6609, 0.2905, 0.0936], ["H", "1a", 0.6635, 0.4319, 0.3929], ["H", "1a", 0.6627, 0.892, 0.0172], ["H", "1a", 0.7201, 0.4056, 0.2392], ["H", "1a", 0.7009, 0.9693, 0.3099], ["H", "1a", 0.7255, 0.1027, 0.466], ["H", "1a", 0.7636, 0.6507, 0.7071], ["H", "1a", 0.7972, 0.731, 0.2016], ["H", "1a", 0.8131, 0.2668, 0.5797], ["H", "1a", 0.8243, 0.3759, 0.8853], ["H", "1a", 0.8268, 0.6733, 0.3585], ["H", "1a", 0.8367, 0.1181, 0.2352], ["H", "1a", 0.8478, 0.2022, 0.8124], ["H", "1a", 0.9044, 0.9389, 0.4934], ["H", "1a", 0.9585, 0.287, 0.3625], ["H", "1a", 0.9452, 0.4817, 0.0257], ["H", "1a", 1.0052, 0.6081, 0.2513], ["H", "1a", 1.0078, 0.1265, 0.6287], ["P", "1a", 0.13, 0.9238, 0.132], ["P", "1a", 0.2383, 0.11, 0.3967], ["S", "1a", 0.3309, 0.8828, 0.4704], ["S", "1a", 0.3398, 0.7549, 0.1057]], "relaxed_in": "r²SCAN+rVV10", "starting_structure": "a measured one from the Crystallography Open Database"}, "values": {"filled_shells": {"C 2p": {"electrons_per_atom": 3.2, "centre_eV": null, "lower_mark_eV": null, "upper_mark_eV": -1.8}, "H 1s": {"electrons_per_atom": 0.7, "centre_eV": -5.57, "lower_mark_eV": -9.9, "upper_mark_eV": -3.2}, "P 3p": {"electrons_per_atom": 2.6, "centre_eV": null, "lower_mark_eV": null, "upper_mark_eV": -2.8}, "S 3p": {"electrons_per_atom": 4.7, "centre_eV": -1.44, "lower_mark_eV": -4.9, "upper_mark_eV": -0.5}}, "shares_within_0.3_eV_of_the_valence_band_top_percent": {"C 2p": 76, "S 3p": 18, "H 1s": 4, "P 3p": 1, "the rest": 2}, "shares_within_0.3_eV_of_the_conduction_band_bottom_percent": {"C 2p": 82, "S 3p": 6, "H 1s": 4, "P 3p": 2, "the rest": 6}, "shares_of_the_highest_filled_state_percent": {"C 2p": 73, "S 3p": 20, "H 1s": 3, "P 3p": 1, "the rest": 2}, "shares_of_the_lowest_empty_state_percent": {"C 2p": 81, "S 3p": 7, "H 1s": 5, "P 3p": 3, "the rest": 5}}, "ground_state": {"method": "r²SCAN+rVV10", "program": "our DFT code", "energy_above_hull_meV_per_atom": 122, "magnetic_order": "none"}, "notes_on_the_results": {"notes": ["Part of C 2p lies far down, among the s bands, which pull its lower mark down to −11.2 eV, and can pull its centre too, which comes out at −5.48 eV, so neither is given as a value.", "Part of P 3p lies far down, among the s bands, which pull its lower mark down to −13.3 eV, and can pull its centre too, which comes out at −6.55 eV, so neither is given as a value."]}, "run_times": {"this_property": ["Our DFT code, r²SCAN+rVV10 single point with density of states (68 atoms, 36 k-points, 280-point k-mesh for the density of states): 4.6 min on 16 vCPUs (AMD EPYC)."]}}